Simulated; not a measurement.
{"formula": "MgNH", "space_group": "P6/m", "property": "spin–orbit splittings at the band edges", "method": {"name": "r²SCAN with spin–orbit coupling", "program": "dft", "known_error": "In our tests on 11 semiconductors with no atom heavier than tellurium, r²SCAN's split-off energies were typically 5% under the measured ones (in Carrier and Wei, arXiv:cond-mat/0403409), while its gaps are usually too narrow, and its spin splittings have had only one test against measurement (Sakano et al., arXiv:1205.3005)."}, "notes": ["The bands, and so the gap, were made self-consistent with spin–orbit coupling, with no atom moved.", "The crystal has an inversion, which with time reversal keeps every level twofold, so no band's spins are split.", "The remaining notes are on the crystal's structure and ground state.", "A real form can lie above another if it is made at high pressure or temperature. DFT can also misrank two forms, as r²SCAN puts rutile above anatase, and hcp Co above bcc.", "The gap in r²SCAN is typically 20 to 30% too narrow, by our tests."], "caution": "The crystal's structure or ground state is in some doubt; see the notes after the results.", "values": {"r²SCAN_gap_without_the_coupling_eV": 2.75, "r²SCAN_gap_with_the_coupling_eV": 2.75, "valence_top_at": "K", "conduction_bottom_at": "Γ", "valence_spin_splitting_meV": 0, "valence_spin_splitting_coefficient_α_eV_Å": 0, "conduction_spin_splitting_meV": 0, "conduction_spin_splitting_coefficient_α_eV_Å": 0}, "structure": {"cell": {"a": 11.551, "c": 3.683}, "sites": [["Mg", "6j", 0.0709, 0.4269, 0], ["Mg", "6k", 0.1342, 0.7181, 0.5], ["N", "6j", 0.1376, 0.632, 0], ["N", "6k", 0.0756, 0.3459, 0.5], ["H", "6j", 0.2377, 0.6649, 0], ["H", "6k", 0.0571, 0.2493, 0.5]], "relaxed_in": "r²SCAN", "starting_structure": "a measured one from the Crystallography Open Database"}, "ground_state": {"method": "r²SCAN", "program": "dft", "energy_above_hull_meV_per_atom": 6, "magnetic_order": "none"}, "notes_on_the_results": {"notes": ["Without the coupling, neither edge is a threefold level that lies clear of the other bands, so no split-off energy is given.", "The remaining notes are on the crystal's structure and ground state.", "The crystal lies 6 meV per atom above another structure of this formula, one from our own calculations in space group Pnma."]}, "run_times": {"this_property": ["r²SCAN+SOC single point with band energies (36 atoms, 24 k-points, with a search for the band edges over many further k-points): 13 s on 16 vCPUs (AMD EPYC)."]}}